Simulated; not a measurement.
{"formula": "DyOs2Si2", "space_group": "I4/mmm", "property": "surface energy and work function", "of": {"face": "(1 0 1)", "termination": "half a plane of Dy, with Os at 0.95 Å beneath it as cut"}, "method": {"name": "r²SCAN on a slab", "program": "our DFT code", "known_error": "In our r²SCAN tests, work functions were 0.2 eV too low on average and up to 0.7 (37 faces of 16 crystals), and five elements' mean surface energies within 21% of measurement; compounds' are untested."}, "notes": ["The surface stress is rough: in our test on one face of a metal, it went from 0.8 to 1.9 N/m with the mesh and the thickness.", "The cut leaves half of one plane on each side, and a face that ends in a whole plane can have very different values.", "The cut breaks 18.4 Dy–Os (3.18 Å), 18.4 Dy–Si (3.19 Å), 9.2 Os–Os (2.94 Å) and 9.2 Os–Si (2.38 Å) bonds per nm², for the two new faces together.", "The slab is bare and stoichiometric. A learned potential (PET-OMat) chose its cut and starting positions, from which r²SCAN relaxed it. A reconstruction may have been missed, and no other thickness was tried.", "The values leave out spin–orbit coupling.", "The remaining notes are on the crystal's structure and ground state.", "Dy is calculated as trivalent, with its 4f electrons held in the core, so their moment and levels are left out. Its PAW file is pslibrary's, regenerated with an added f projector that was set by agreement with VASP.", "The ground state's values with spin–orbit coupling are our DFT code's without it, plus the changes that VASP finds in r²SCAN, since our DFT code can't add it with our PAW files that hold 4f electrons in the core."], "values": {"surface_energy_J_per_m2": 2.63, "work_function_eV": 3.65, "tensile_surface_stress_averaged_over_directions_N_per_m": 1.1, "outer_atoms_move_out_from_slab_middle_A": {"Dy": -0.34}}, "structure": {"cell": {"a": 4.157, "c": 9.605}, "sites": [["Dy", "2a", 0, 0, 0], ["Os", "4d", 0, 0.5, 0.25], ["Si", "4e", 0, 0, 0.3711]], "relaxed_in": "r²SCAN", "starting_structure": "a calculated one from the Materials Project", "slab": {"atoms": 40, "thickness_A": 15.3, "surface_cell": {"a": 5.63, "b": 8.14, "gamma": 108.3}}}, "ground_state": {"method": "r²SCAN", "program": "our DFT code", "energy_above_hull_meV_per_atom": 0, "magnetic_order_without_4f_moments": "none"}, "notes_on_the_results": {"notes": ["Another cut of this face gives 2.63 J/m², as the mean of its two sides."]}, "run_times": {"this_property": ["The learned potential PET-OMat, first guess at the structure, which DFT may not use (5 atoms): 14 s on 4 vCPUs (AMD EPYC).", "The learned potential PET-OMat, screening and relaxations of candidate slabs, 3 runs (at most 112 atoms): from 25 s (1 face) to 1.7 min (12 faces) on 16 vCPUs, summing to 2.8 min.", "Our DFT code, r²SCAN relaxation in a fixed cell, 5 runs (cell with vacuum): from 28 s (20 atoms, 81 k-points, 5 steps) to 95 s (30 atoms, 45 k-points, 6 steps) on 16 vCPUs, summing to 5.3 min.", "Our DFT code, r²SCAN single point, 4 runs: from 31 s to 54 s (both of those: 5 atoms, 2,366 k-points) on 4 vCPUs (Intel Xeon), summing to 2.8 min.", "Our DFT code, r²SCAN single point, 6 runs: from 25 s (10 atoms, 1,400 k-points) to 1.9 min (30 atoms, 91 k-points, cell with vacuum) on 16 vCPUs, summing to 6.8 min.", "Together these used 4.2 vCPU-hours.", "These runs were for 5 cuts of its faces together."]}}